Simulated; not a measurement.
{"film": "amorphous In–Ga oxide (In:Ga = 2:1)", "defect": "an oxygen vacancy", "method": "Plane-wave PAW DFT in VASP 6.6.1, with the potentials In_d, Ga_d_GW, Zn, O and H, at 450 eV, in a periodic amorphous cell of about 72 metal atoms, made self-consistent at the one k-point (¼, ¼, ¼). Each run begins with a rough one in PBEsol, which in a charged cell gives a BRMIX warning, as it starts from neutral atoms. Every run is a single point at a structure that r²SCAN relaxed in our DFT code, in a cell that a learned potential had quenched. A defect's structure is a minimum from a search about one site. It needn't be the lowest there, nor its charge the stable one. The cell has one defect for about 100 O, and a uniform background cancels any charge. Its O are matched to the perfect film's by the least movement, which also names any vacant site, and a distance from the defect is from the nearest of that site and its H. r²SCAN and LAK are meta-GGAs, and HSE06 is a screened hybrid. A shift is a core electron's binding energy, as XPS sees it, less its element's mean in the perfect cell. An initial-state shift has no hole, and is that of the depth of r²SCAN's 1s level, for the metals too. A shift with the hole comes from the cost in total energy of taking an electron from one atom's O 1s, In 3d, Ga 2p or Zn 2p shell and out of the cell, while the valence electrons relax, without spin, and the atoms and the other core electrons are held. That cost less the 1s level's depth is set against its mean over eight O, or two atoms of that metal, drawn at random from the perfect cell, and the difference is added to the initial-state shift. A defect's cell is aligned with the perfect one on the levels of the half of the atoms that lie furthest from the defect. The atoms described are any hydroxyl's O, the nearest metal to any H on metal and, where electrons are trapped, the nearby metal or pair of metals whose spheres gain most s electrons in r²SCAN. Beside an H, those must also match the metals that hold the electrons in our DFT code. If that leaves no O or no metal, the most changed one is added, which is that within 4 Å whose 1s level the defect moves most, up or down. In, Ga and Zn count as bonded to O within 2.65, 2.35 and 2.5 Å, and to H within 2.45, 2.2 and 2.25, and H to O within 1.3.", "film's_making": "The film is modelled by 8 cubic, periodic and stoichiometric cells of 180 atoms, with no surface and no hydrogen of their own. A learned potential cooled each from a melt, at 10 K/ps from 1,900 to 700 K, at no pressure. r²SCAN relaxed the cells to zero pressure, though a cube keeps a shear stress of about 1 GPa, and aged them: it put a vacancy (neutral, and +2) or a proton at each O, or a hydride beside each metal atom, relaxed, undid that and relaxed again, and kept any form that was over 0.04 eV lower with no O–O or metal–metal bond. A wider search can still find lower ones. A sputtered or ALD film isn't made so, and its structure may differ.", "known_errors": "An initial-state shift can have the wrong sign beside a defect: in our first 450 or so defects, r²SCAN's hole added 0.4 to 1.0 eV at a hydroxyl, and took 0.3 to 1.0 eV from a metal with trapped electrons, 0.2 ± 0.1 from a hydride's metal and 0.1 ± 0.2 from an O beside a vacancy. Beside a charged defect that was alone, with no free carriers, the shifts would be roughly 0.2 eV higher for each positive charge and lower for each negative one, which can be 100% of them, and that isn't added. The few drawn atoms leave the zero of the shifts with a hole unsure by about 0.04 eV, or 8% of a shift of 0.5 eV. In five defects' cells, a cutoff of 600 eV or four k-points moved r²SCAN's shifts by at most 0.01 eV, or 2% of their mean size. Between gases, such shifts were within about 5% of those of PySCF with all electrons, though each metal had only two or three gases. No larger cell was tried, and no second code has repeated a film.", "lab_check": "Against hydroxyls' measured O 1s shifts in eight crystalline hydroxides and oxyhydroxides, r²SCAN's were 14% (0.16 eV) off on average, mostly too small, which passes our bar of 25%. LAK's and HSE06's were 12% off. In amorphous InGaZnO₄, ZnGa₂O₄ and ZnAl₂O₄, seven separations of O 1s from a metal's line, less the same in that metal's own oxide, were 92% (0.23 eV) off in r²SCAN, which misses that bar, though the sources themselves scatter by 0.1 to 0.3 eV. The shifts of metal–metal bonds in GaSe and InSe had the right sign and were 33% too small, but are too few for a test. No shift at a vacancy or a hydride was checked.", "series": "XPS shifts: oxygen vacancies in amorphous In–Ga oxide (In:Ga = 2:1)", "cell": {"name": "cell 5, site 123", "atoms_with_no_defect": "In48 Ga24 O108", "side_Å": 13.2, "film's_density_g/cm³": 6.44}, "charge": "+2", "metals_about_the_vacant_site_in_the_perfect_film": "In4", "atoms_within_4_Å_of_the_defect_or_described_below,_by_their_numbers_in_this_cell,_xyz_in_Å": "the vacant site: 0.00 0.00 0.00; O 83: 0.62 -0.17 2.04; In 8: -1.48 1.69 -0.37; In 11: 1.00 -1.23 -1.70; In 44: -1.28 -0.83 1.94; O 144: -0.05 -2.45 -0.39; In 16: 2.31 0.60 1.17; O 174: 2.65 -0.67 -0.43; O 105: -2.55 0.60 0.96; O 136: -0.17 2.48 1.28; O 170: -0.50 2.63 -1.90; O 82: -0.48 -0.37 -3.31; O 140: -2.61 -2.08 0.72; O 117: -2.84 0.66 -1.86; O 154: 2.09 0.23 -2.88; Ga 63: -1.72 -3.27 -0.76; Ga 54: -2.26 -0.72 -3.06; O 178: 3.25 2.11 0.06; O 94: -2.69 -2.12 -1.89; In 4: -3.86 -0.75 -0.24; O 177: -0.84 -2.71 2.75; Ga 55: -0.65 2.41 3.09; In 46: 0.45 1.63 -3.61", "about_this_form": ["The perfect film here is a lower form of the cell, to which the search for this defect led, though the drawn atoms are the first form's."], "atoms": [{"line": "O 1s of atom 83", "is": "the most changed O within 4 Å", "neighbours_(and_how_many_O_each_metal_has)": "In at 2.02 Å (5 O), In at 2.05 Å (5 O), In at 2.19 Å (6 O)", "from_the_defect_Å": 2.14, "in_the_perfect_film": "Ga at 1.94 Å (4 O), In at 2.17 Å (5 O), In at 2.18 Å (6 O), In at 2.24 Å (6 O)", "moved_from_there_Å": 1.02, "initial-state_shift_in_r²SCAN_eV": -0.28, "of_which_the_change_from_the_perfect_film_eV": -0.9, "shift_with_the_hole_eV": {"r²SCAN": -0.37, "LAK": -0.37, "HSE06": -0.35}}, {"line": "In 3d of atom 8", "is": "the most changed metal within 4 Å", "neighbours": "O at 2.03, 2.04, 2.08, 2.25 and 2.27 Å; nearest metal In at 3.14 Å", "from_the_defect_Å": 2.27, "in_the_perfect_film": "O at 2.07, 2.13, 2.13, 2.14, 2.24 and 2.31 Å; nearest metal In at 3.23 Å", "moved_from_there_Å": 0.22, "initial-state_shift_in_r²SCAN_eV": 0.33, "of_which_the_change_from_the_perfect_film_eV": 0.68, "shift_with_the_hole_eV": {"r²SCAN": 0.23, "LAK": 0.25, "HSE06": 0.28}}], "other_atoms_within_4_Å": {"columns": "the atom (and its neighbours), its distance from the defect in Å, its initial-state shift in r²SCAN, and the change in that from the perfect film, in eV", "rows": ["In 11 (5 O) 2.32 0.69 0.67", "In 44 (5 O, was 6 O) 2.47 -0.13 -0.19", "O 144 (In2Ga) 2.48 0.33 0.49", "In 16 (5 O, was 6 O) 2.66 0.00 -0.23", "O 174 (In2Ga) 2.77 0.15 0.48", "O 105 (In3Ga) 2.79 0.38 0.47", "O 136 (In2Ga, was In3Ga) 2.79 0.26 0.09", "O 170 (In3) 3.28 0.05 0.40", "O 82 (In3Ga, was In2Ga) 3.36 0.84 0.76", "O 140 (In3Ga) 3.41 0.05 -0.11", "O 117 (In2Ga2) 3.46 0.61 0.08", "O 154 (In4) 3.56 0.15 0.18", "Ga 63 (5 O) 3.77 -0.05 0.03", "Ga 54 (4 O) 3.87 0.39 0.27", "O 178 (In2Ga) 3.87 0.23 0.52", "O 94 (In2Ga2) 3.91 0.12 0.18", "In 4 (7 O) 3.94 0.24 0.03", "O 177 (In4) 3.95 0.03 -0.16", "Ga 55 (4 O) 3.98 0.29 -0.09", "In 46 (6 O) 3.99 0.13 0.61"]}, "initial-state_shifts_in_r²SCAN_of_the_cell's_107_O": {"mean_change_from_the_perfect_film_of_the_13_within_4_Å_eV": 0.19, "greatest_eV": {"here": 1.07, "at_the_same_sites_in_the_perfect_film": 1.05}, "number_over_+0.8_eV": {"here": 2, "at_the_same_sites_in_the_perfect_film": 1}}, "rough_addition_to_the_shifts_beside_the_defect_if_it_were_alone,_with_no_background_or_free_carriers,_as_a_point_charge_in_the_film's_calculated_static_permittivity_eV": 0.34, "mean_seconds_for_one_hole_on_16_vCPUs,_with_the_last_two_starting_from_r²SCAN's_orbitals": {"the start in PBEsol": 274, "r²SCAN": 494, "LAK": 670, "HSE06": 2865}, "run_times": ["r²SCAN ground state, with core levels and field gradients, in VASP, 2 runs (179 to 180 atoms): 559 to 775 s each on 16 vCPUs (AMD EPYC).", "single points with a core hole in r²SCAN, then LAK, then HSE06, in VASP, 2 runs (179 atoms): 3,904 to 4,707 s each on 16 vCPUs (AMD EPYC, Intel Xeon).", "LAK ground state, with core levels and field gradients, in VASP (179 atoms): 520 s on 16 vCPUs (AMD EPYC).", "HSE06 ground state, with core levels and field gradients, in VASP (179 atoms): 2,935 s on 16 vCPUs (AMD EPYC)."]}